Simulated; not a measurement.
{"formula": "TiMnSb", "space_group": "Pnma", "property": "Bader charges", "method": {"name": "r²SCAN, with Bader's analysis of the density", "program": "our DFT code", "known_error": "In our tests on over 100 crystals, our DFT code's and VASP's mean charges of an element differed by 0.01 e in the median, and by about 0.3 e at most, in perchlorates, where our DFT code's match a calculation with all the electrons."}, "notes": ["A Bader charge is not an oxidation state: in a salt it's usually smaller, and in an alloy it also counts how the atoms share the space.", "Our own script averages the atoms' charges, and gives any maximum of the density on a bond between two like atoms of a non-metal or metalloid to those atoms.", "Electrons between the atoms, as in an electride, count as an atom's unless the density has a maximum there.", "The values leave out spin–orbit coupling.", "The remaining notes are on the crystal's structure and ground state.", "r²SCAN can give a metal moments that are too large, or that the real one lacks, and can choose the wrong order.", "r²SCAN's large moments on Mn made several metals' volumes over 5% too large in our tests."], "caution": "The crystal's structure or ground state is in some doubt; see the notes after the results.", "values": {"mean_charges_e": {"Ti": 1.15, "Mn": 0.19, "Sb": -1.34}, "mean_basin_volumes_Å3": {"Ti": 12.5, "Mn": 14.4, "Sb": 28.1}}, "structure": {"cell": {"a": 6.859, "b": 3.99, "c": 8.043}, "sites": [["Ti", "4c", 0.0577, 0.25, 0.2185], ["Mn", "4c", 0.1217, 0.25, 0.5701], ["Sb", "4c", 0.2192, 0.25, 0.8908]], "relaxed_in": "r²SCAN", "starting_structure": "a guess, made by putting other elements into a known structure and scaling its cell"}, "ground_state": {"method": "r²SCAN", "program": "our DFT code", "energy_above_hull_meV_per_atom": 17, "magnetic_order": "ferrimagnetic"}, "notes_on_the_results": {"notes": ["The remaining notes are on the crystal's structure and ground state.", "The crystal lies 17 meV per atom above another structure of this formula, one from Alexandria in space group P4/nmm."]}, "run_times": {"this_property": ["Our DFT code, r²SCAN single point with Bader charges (12 atoms, 400 k-points, spin-polarised): 58 s on 16 vCPUs (Intel Xeon)."]}}